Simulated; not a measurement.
{"formula": "AgGa3Sn", "space_group": "P2_1/m", "property": "electric field gradients and quadrupole couplings", "method": {"name": "r²SCAN", "program": "dft", "known_error": "In our tests on 74 crystals, 83 quadrupole couplings of various elements lay typically 10% from the measured ones, and within 25% four times in five, though small ones can be far off."}, "notes": ["The gradients are for atoms at rest. Vzz is the tensor's principal value of largest size. A coupling is the size of eQVzz/h, for the isotope's tabulated quadrupole moment Q (Stone, IAEA, INDC(NDS)-0833, 2021). A site's number counts its element's sites in the structure's order.", "Spin–orbit coupling is left out, which can move the gradients at and beside Sn. In our tests it moved some heavy elements' by next to nothing, and Bi's in Bi₂Se₃ by over half.", "The remaining notes are on the crystal's structure and ground state.", "r²SCAN puts grey tin, the reference for Sn, about 0.1 eV per atom too far below white tin, the metal (against the real difference in Mehl et al., arXiv:2010.07168). So a metal's formation energy can be about 0.1 eV too high for each Sn atom, as our fit to measured intermetallics also finds, with a wide scatter. That changes its energy above the hull only where elemental Sn is a competing phase."], "caution": "Some of these results are doubtful; see the notes after them.", "values": {"sites": {"Ag": {"Vzz_1e21_V_per_m2": 2.63, "asymmetry": 0.12}, "Ga1": {"Vzz_1e21_V_per_m2": 1.88, "asymmetry": 0.38, "Vzz_axis": "along b", "isotope": "69Ga", "quadrupole_coupling_size_MHz": 7.76, "highest_NQR_line_MHz": 3.97}, "Ga2": {"Vzz_1e21_V_per_m2": -3.05, "asymmetry": 0.99, "isotope": "69Ga", "quadrupole_coupling_size_MHz": 12.6, "highest_NQR_line_MHz": 7.26}, "Ga3": {"Vzz_1e21_V_per_m2": -3.64, "asymmetry": 0.46, "Vzz_axis": "at 21° to its shortest bond (to Ga)", "isotope": "69Ga", "quadrupole_coupling_size_MHz": 15.1, "highest_NQR_line_MHz": 7.78}, "Sn": {"Vzz_1e21_V_per_m2": -2.31, "asymmetry": 0.21}}}, "structure": {"cell": {"a": 6.553, "b": 5.702, "c": 6.318, "beta": 119.42}, "sites": [["Ag", "2a", 0, 0, 0], ["Ga", "2e", 0.285, 0.25, 0.4162], ["Ga", "2e", 0.2064, 0.25, 0.7723], ["Ga", "2e", 0.7296, 0.25, 0.5856], ["Sn", "2e", 0.6837, 0.25, 0.129]], "relaxed_in": "r²SCAN", "starting_structure": "a calculated one from the Alexandria database"}, "ground_state": {"method": "r²SCAN", "program": "dft", "energy_above_hull_meV_per_atom": 96, "magnetic_order": "none"}, "notes_on_the_results": {"notes": ["By Löwdin's projections, Ga1's p orbital along the axis of Vzz holds 0.64 electrons, and the two across it 0.68 each on average; Ga2's p orbital along the axis of Vzz holds 0.78 electrons, and the two across it 0.67 each on average; Ga3's p orbital along the axis of Vzz holds 0.76 electrons, and the two across it 0.68 each on average. These counts move charge from anions to cations, so they compare only between sites with like neighbours, and to about 0.03 electron. In our tests an imbalance of under 0.2 electron followed the gradient poorly.", "At Ag and Sn, a coarser mesh of k-points may change the gradient by up to a quarter, or by 0.04 × 10²¹ V/m² where it is small.", "Where the asymmetry is near 1, Vzz's sign and axis say little.", "The remaining notes are on the crystal's structure and ground state.", "The crystal's relaxation moved far from the starting structure."]}, "run_times": {"this_property": ["r²SCAN single point with electric field gradients, 2 runs (10 atoms): 65 s (960 k-points) and 90 s (2,112 k-points) on 16 vCPUs (Intel Xeon).", "r²SCAN single point (10 atoms, 490 k-points): 50 s on 16 vCPUs (Intel Xeon).", "Together these used 55 vCPU-minutes."]}}